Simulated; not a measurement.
{"formula": "SbSCl", "space_group": "Pnma", "property": "spin–orbit splittings at the band edges", "method": {"name": "r²SCAN with spin–orbit coupling", "program": "dft", "known_error": "In our tests on 11 semiconductors with no atom heavier than tellurium, r²SCAN's split-off energies were typically 5% under the measured ones (in Carrier and Wei, arXiv:cond-mat/0403409), while its gaps are usually too narrow, and its spin splittings have had only one test against measurement (Sakano et al., arXiv:1205.3005)."}, "notes": ["The bands, and so the gap, were made self-consistent with spin–orbit coupling, with no atom moved.", "The crystal has an inversion, which with time reversal keeps every level twofold, so no band's spins are split.", "Coordinates of k are in the reciprocal axes of the conventional cell.", "The remaining notes are on the crystal's structure and ground state.", "The gap in r²SCAN+rVV10 is typically 20 to 30% too narrow, by our tests.", "With spin–orbit coupling a gap in r²SCAN+rVV10 is usually too narrow, so it needn't be nearer the real one than the gap without."], "values": {"r²SCAN_gap_without_the_coupling_eV": 1.89, "r²SCAN_gap_with_the_coupling_eV": 1.78, "valence_top_at": "near k = (0, 0.21, 0)", "conduction_bottom_at": "Γ", "valence_spin_splitting_meV": 0, "valence_spin_splitting_coefficient_α_eV_Å": 0, "conduction_spin_splitting_meV": 0, "conduction_spin_splitting_coefficient_α_eV_Å": 0}, "structure": {"cell": {"a": 7.954, "b": 3.877, "c": 9.83}, "sites": [["Sb", "4c", 0.1206, 0.25, 0.1356], ["S", "4c", 0.3284, 0.25, 0.4563], ["Cl", "4c", 0.0195, 0.25, 0.6929]], "relaxed_in": "r²SCAN+rVV10", "starting_structure": "a calculated one from the Open Quantum Materials Database"}, "ground_state": {"method": "r²SCAN+rVV10", "program": "dft", "energy_above_hull_meV_per_atom": 0, "magnetic_order": "none"}, "notes_on_the_results": {"notes": ["Without the coupling, neither edge is a threefold level that lies clear of the other bands, so no split-off energy is given."]}, "run_times": {"this_property": ["r²SCAN single point, 2 runs (12 atoms): 6 s (36 k-points) and 10 s (126 k-points) on 4 vCPUs (AMD EPYC).", "r²SCAN single point with band energies (12 atoms, 36 k-points, bands at 68 k-points): 9 s on 16 vCPUs (AMD EPYC).", "r²SCAN single point with band energies, 2 runs (12 atoms, 36 k-points): 7 s (bands at 6 k-points) and 11 s (bands at 21 k-points) on 4 vCPUs.", "r²SCAN+SOC single point with band energies (12 atoms, 36 k-points, with a search for the band edges over many further k-points): 10 s on 16 vCPUs (AMD EPYC).", "Together these used 7.3 vCPU-minutes."]}}